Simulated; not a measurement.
{"formula": "Tl3PS4", "space_group": "Pnma", "property": "the gap and the moments in HISS, a hybrid with two range separations", "method": {"name": "a middle-range hybrid, starting from the crystal as relaxed in r²SCAN+rVV10", "program": "dft", "run_in": "HISS", "in_general": "HISS has exact exchange only at middle range (Lucero et al., 2012). Spin–orbit coupling and zero-point motion are left out. Allowing for those, in our tests it usually beat HSE06 in main-group semiconductors above 1.5 eV (tetrahedral ones mostly within 0.3), copper and silver halides, and wide-gap ionic crystals, though there it stays too narrow. Narrower gaps were too wide, and transition-metal oxides' by up to 3 eV. The DFT code gives the levels and the moments, and our own scripts find the band edges among them.", "caveats": ["Spin–orbit coupling, which is left out, may narrow this gap. In our tests on 202 insulators with thallium, pooled over methods from PBE and r²SCAN to hybrids and G₀W₀, it took 0.15 eV off the gap in the median, and up to 1.0.", "The authors of HISS fitted its three parameters partly to the band gaps of a small set of solids, and this crystal may have been among them."]}, "notes": ["The DFT code calculated the crystal as relaxed in r²SCAN+rVV10, with no atom moved, in HISS, which has exact exchange only at middle range, on PBE: at most 36%, where two electrons are 0.8 Å apart, and none where they meet or are far apart."], "structure": {"cell": {"a": 8.758, "b": 10.754, "c": 8.992}, "sites": [["Tl", "4c", 0.1172, 0.25, 0.1114], ["Tl", "8d", 0.0571, 0.5474, 0.3029], ["P", "4c", 0.2222, 0.25, 0.5284], ["S", "4c", 0.0068, 0.25, 0.4396], ["S", "4c", 0.2003, 0.25, 0.7576], ["S", "8d", 0.161, 0.5939, 0.9659]], "relaxed_in": "r²SCAN+rVV10", "starting_structure": "a measured one from the Crystallography Open Database"}, "values": {"band_gap_by_HISS_in_eV": 2.85, "excess_of_the_least_direct_gap_over_the_band_gap_by_HISS_in_eV": 0}, "notes_on_the_results": {"notes": ["Band gap (HISS): 2.85 eV, direct, at a point near k = (0, 0, 0.17). The valence bands are as high at Γ, to within 0.01 eV. Spin–orbit coupling, which is left out, may narrow this gap. In our tests on 202 insulators with thallium, pooled over methods from PBE and r²SCAN to hybrids and G₀W₀, it took 0.15 eV off the gap in the median, and up to 1.0. r²SCAN+rVV10's own gap is 2.20 eV, and direct. Here k is in the reciprocal axes of the conventional cell."]}, "run_times": {"this_calculation": ["HISS single point with band energies (32 atoms, 8 k-points, bands at 7 k-points): 3.9 min on 32 vCPUs (AMD EPYC)."]}}